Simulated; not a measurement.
{"material": "Ga(010) on MoB(110) (α-MoB structure)", "family": "metal films on borides", "design": {"metal": "Ga(010)", "substrate": "MoB(110)"}, "interface": "Ga(010) on MoB(110) (α-MoB structure)", "metal_structure": "α-gallium", "model": "A clean film on a clean face, at 0 K. It is strained to a common cell with at least six of its atoms to a layer, and never to a smaller one or a multiple of that, even where the two lattices match, so it usually meets the face at many different sites. The work of adhesion is the work to part them, or twice the metal's surface energy if that is less. The contact angle follows from it by the Young–Dupré equation.", "method": "r²SCAN+rVV10 with PAW at 450 eV, in the DFT code. The learned potential PET-MAD searched for the face's reconstruction and the film's placing, and DFT relaxed the lowest that it found, with the ceramic's lower half held and the film's outer layers rigid. There is no dipole correction. Each material's crystal and surface energy, and an insulator's band edges, were calculated once beforehand, and aren't among this design's timed runs.", "check_against_measurements": {"summary": "The work of adhesion was compared with published wetting, mostly read at second hand (Samsonov 1973, Passerone 2006 and 2007, and others). Nearly all is of liquid drops, whose works were divided by 0.78, the median ratio of the liquids' measured tensions to the calculated surface energies. On 18 pairs, changes were 1.21 J/m² off, against 1.36 for predicting none. All 18 were calculated to wet fully, though 13 were measured at over 90°, perhaps on oxidised faces. Each value is then twice the metal's surface energy, whatever the substrate. With one disputed pair, Cu on TiB₂, the method is no better than predicting no change. The height is unchecked. Those pairs are all on TiB₂, ZrB₂ and HfB₂, so the other borides are unchecked, as are films of Sb, Bi and compounds.", "properties": {"work of adhesion": {"bar": "missed, with an error in a change of 1.21 J/m² where at most 0.45 was allowed, and 55% of signs right where 80% were needed", "least_change_taken_as_resolved": "1.3 J/m²"}}}, "known_limit": "The work to part is the strained film's, while the metal's surface energy is the unstrained one. The contact angle, the cap on the work of adhesion and any interface energy therefore mix the two, and may be biased where the strain changes the film's area by over 5%, as it does in this cell. The size of that bias wasn't calculated.", "caution": "Some of these results are doubtful; see the notes after them.", "work_of_adhesion_J_per_m2": 2.6, "work_to_part_J_per_m2": 2.6, "work_to_part_before_sides_relax_J_per_m2": 3.14, "work_to_part_by_PET_MAD_J_per_m2": 2.16, "given_back_as_sides_relax_J_per_m2": {"film": 0.25, "ceramic": 0.29}, "contact_angle_degrees": 16, "metal_surface_energy_J_per_m2": 1.32, "ceramic_surface_energy_mean_of_both_faces_J_per_m2": 3.14, "first_layer_above_highest_ceramic_atom_angstrom": 1.66, "first_layer_to_nearest_ceramic_atom": {"Ga–Mo": {"least_angstrom": 2.61, "mean_angstrom": 2.7, "film_atoms": 8, "film_atoms_near_the_least": 8, "near_means_within_angstrom": 0.35}, "Ga–B": {"least_angstrom": 2.19, "mean_angstrom": 2.37, "film_atoms": 8, "film_atoms_near_the_least": 7, "near_means_within_angstrom": 0.35}}, "in_the_top_angstrom_of_a_cell_of_the_bare_face": "4 B and 2 Mo", "area_angstrom2": 74.5, "film_principal_strains": [-0.0202, -0.0511], "angle_as_laid_between_film_shortest_in_plane_bond_and_face_shortest_repeat_degrees": 55.5, "k_mesh": [6, 2, 1], "crystals": ["MoB is indexed in I41/amd, with a = 3.111 Å, c = 16.931 Å, as DFT relaxed it. It started from the Crystallography Open Database's entry 9008953, which PET-MAD relaxed first.", "Ga is indexed in Cmce, with a = 4.461 Å, b = 7.564 Å, c = 4.491 Å, as DFT relaxed it."], "structure_relaxed_by_PET_MAD": {"cell_angstrom": [[-1.107, 4.259, 0.0], [-16.387, -4.259, 0.0], [0.0, 0.0, 29.853]], "elements": ["Mo", "Mo", "Mo", "Mo", "B", "B", "B", "B", "Mo", "Mo", "Mo", "Mo", "B", "B", "B", "B", "Mo", "Mo", "Mo", "Mo", "B", "B", "B", "B", "Mo", "Mo", "Mo", "Mo", "B", "B", "B", "B", "Mo", "Mo", "Mo", "Mo", "B", "B", "B", "B", "Mo", "Mo", "Mo", "Mo", "B", "B", "B", "B", "Mo", "Mo", "Mo", "Mo", "B", "B", "B", "B", "Mo", "Mo", "Mo", "Mo", "B", "B", "B", "B", "Ga", "Ga", "Ga", "Ga", "Ga", "Ga", "Ga", "Ga", "Ga", "Ga", "Ga", "Ga", "Ga", "Ga", "Ga", "Ga", "Ga", "Ga", "Ga", "Ga", "Ga", "Ga", "Ga", "Ga", "Ga", "Ga", "Ga", "Ga", "Ga", "Ga", "Ga", "Ga", "Ga", "Ga", "Ga", "Ga", "Ga", "Ga", "Ga", "Ga", "Ga", "Ga", "Ga", "Ga", "Ga", "Ga", "Ga", "Ga"], "positions_angstrom": [[-6.034, 2.976, 5.65], [-13.674, -1.283, 5.65], [-3.82, 1.282, 5.649], [-11.459, -2.976, 5.649], [-2.609, -0.66, 5.5], [-11.356, -0.66, 5.5], [-6.136, 0.658, 5.5], [-14.883, 0.658, 5.5], [-8.128, 1.3, 6.621], [-15.768, -2.958, 6.621], [-1.726, 2.958, 6.621], [-9.366, -1.301, 6.621], [-1.691, 0.676, 6.202], [-10.437, 0.676, 6.202], [-7.054, -0.676, 6.207], [-15.8, -0.676, 6.207], [-5.476, 0.832, 7.715], [-14.223, 0.832, 7.715], [-3.271, -0.833, 7.715], [-12.018, -0.833, 7.715], [-3.102, 1.463, 7.713], [-11.849, 1.463, 7.713], [-5.646, -1.463, 7.712], [-14.393, -1.463, 7.712], [-7.601, -0.839, 8.771], [-16.348, -0.839, 8.771], [-1.146, 0.839, 8.771], [-9.893, 0.839, 8.771], [-2.38, 2.791, 8.771], [-10.02, -1.468, 8.771], [-7.473, 1.468, 8.771], [-15.113, -2.791, 8.771], [-4.958, -1.286, 9.922], [-13.695, -1.296, 9.902], [-3.789, 1.297, 9.93], [-11.423, -2.971, 9.917], [-2.562, -0.659, 9.939], [-11.298, -0.663, 9.927], [-6.202, 0.667, 9.92], [-13.826, -3.601, 9.91], [-8.185, 1.316, 10.978], [-15.825, -2.989, 10.955], [-1.685, 2.955, 10.957], [-9.304, -1.28, 10.96], [-1.832, 0.659, 10.998], [-10.562, 0.659, 10.994], [-6.912, -0.644, 10.972], [-15.66, -0.673, 10.944], [-5.516, 0.841, 12.095], [-14.251, 0.833, 12.08], [-3.229, -0.83, 12.128], [-11.988, -0.864, 12.133], [-3.145, 1.471, 12.276], [-10.725, -2.795, 12.106], [-6.687, 2.792, 12.249], [-14.408, -1.502, 12.073], [-7.62, -0.815, 13.082], [-16.366, -0.858, 13.06], [-1.102, 0.839, 13.087], [-9.857, 0.84, 13.118], [-2.328, 2.759, 13.204], [-9.979, -1.482, 13.124], [-7.506, 1.506, 13.174], [-15.176, -2.814, 13.127], [-7.834, 2.304, 15.307], [-12.414, 1.164, 14.245], [-15.823, 0.394, 15.318], [-20.088, -0.719, 14.945], [-10.443, 3.1, 15.213], [-14.898, 2.993, 14.178], [-18.646, 2.506, 15.318], [-22.626, 0.162, 14.628], [-7.134, 0.281, 16.7], [-11.336, -0.851, 16.76], [-14.329, -1.743, 16.734], [-19.528, -2.986, 16.624], [-9.699, 1.197, 16.833], [-13.315, 0.773, 16.631], [-18.058, 0.393, 16.707], [-21.854, -1.819, 16.646], [-9.61, 2.179, 19.146], [-13.707, 1.114, 19.146], [-17.804, 0.05, 19.146], [-21.9, -1.015, 19.146], [-7.927, 4.117, 19.146], [-12.024, 3.052, 19.146], [-16.121, 1.987, 19.146], [-20.217, 0.923, 19.146], [-9.057, 0.05, 20.571], [-13.154, -1.015, 20.571], [-17.25, -2.08, 20.571], [-21.347, -3.144, 20.571], [-7.374, 1.987, 20.571], [-11.47, 0.923, 20.571], [-15.567, -0.142, 20.571], [-19.664, -1.207, 20.571], [-7.562, 2.712, 22.928], [-11.659, 1.647, 22.928], [-15.755, 0.582, 22.928], [-19.852, -0.483, 22.928], [-9.976, 3.584, 22.928], [-14.072, 2.52, 22.928], [-18.169, 1.455, 22.928], [-22.266, 0.39, 22.928], [-7.009, 0.582, 24.353], [-11.105, -0.483, 24.353], [-15.202, -1.547, 24.353], [-19.299, -2.612, 24.353], [-9.422, 1.455, 24.353], [-13.519, 0.39, 24.353], [-17.616, -0.674, 24.353], [-21.712, -1.739, 24.353]]}, "structure_relaxed_by_DFT": {"cell_angstrom": [[-1.107, 4.259, 0.0], [-16.387, -4.259, 0.0], [0.0, 0.0, 29.853]], "elements": ["Mo", "Mo", "Mo", "Mo", "B", "B", "B", "B", "Mo", "Mo", "Mo", "Mo", "B", "B", "B", "B", "Mo", "Mo", "Mo", "Mo", "B", "B", "B", "B", "Mo", "Mo", "Mo", "Mo", "B", "B", "B", "B", "Mo", "Mo", "Mo", "Mo", "B", "B", "B", "B", "Mo", "Mo", "Mo", "Mo", "B", "B", "B", "B", "Mo", "Mo", "Mo", "Mo", "B", "B", "B", "B", "Mo", "Mo", "Mo", "Mo", "B", "B", "B", "B", "Ga", "Ga", "Ga", "Ga", "Ga", "Ga", "Ga", "Ga", "Ga", "Ga", "Ga", "Ga", "Ga", "Ga", "Ga", "Ga", "Ga", "Ga", "Ga", "Ga", "Ga", "Ga", "Ga", "Ga", "Ga", "Ga", "Ga", "Ga", "Ga", "Ga", "Ga", "Ga", "Ga", "Ga", "Ga", "Ga", "Ga", "Ga", "Ga", "Ga", "Ga", "Ga", "Ga", "Ga", "Ga", "Ga", "Ga", "Ga"], "positions_angstrom": [[-6.034, 2.976, 5.65], [-13.674, -1.283, 5.65], [-3.82, 1.282, 5.649], [-11.459, -2.976, 5.649], [-2.609, -0.66, 5.5], [-11.356, -0.66, 5.5], [-6.136, 0.658, 5.5], [-14.883, 0.658, 5.5], [-8.128, 1.3, 6.621], [-15.768, -2.958, 6.621], [-1.726, 2.958, 6.621], [-9.366, -1.301, 6.621], [-1.691, 0.676, 6.202], [-10.437, 0.676, 6.202], [-7.054, -0.676, 6.207], [-15.8, -0.676, 6.207], [-5.476, 0.832, 7.715], [-14.223, 0.832, 7.715], [-3.271, -0.833, 7.715], [-12.018, -0.833, 7.715], [-3.102, 1.463, 7.713], [-11.849, 1.463, 7.713], [-5.646, -1.463, 7.712], [-14.393, -1.463, 7.712], [-7.601, -0.839, 8.771], [-16.348, -0.839, 8.771], [-1.146, 0.839, 8.771], [-9.893, 0.839, 8.771], [-2.38, 2.791, 8.771], [-10.02, -1.468, 8.771], [-7.473, 1.468, 8.771], [-15.113, -2.791, 8.771], [-4.949, -1.289, 9.912], [-13.696, -1.297, 9.884], [-3.79, 1.295, 9.914], [-11.42, -2.975, 9.894], [-2.559, -0.656, 9.924], [-11.298, -0.666, 9.913], [-6.196, 0.663, 9.906], [-13.823, -3.6, 9.898], [-8.17, 1.309, 10.956], [-15.811, -2.984, 10.956], [-1.691, 2.954, 10.962], [-9.324, -1.295, 10.964], [-1.838, 0.662, 10.995], [-10.558, 0.651, 10.988], [-6.906, -0.654, 10.963], [-15.659, -0.673, 10.936], [-5.528, 0.865, 12.08], [-14.272, 0.835, 12.049], [-3.22, -0.854, 12.091], [-11.96, -0.878, 12.108], [-3.141, 1.446, 12.261], [-10.715, -2.814, 12.078], [-6.705, 2.814, 12.209], [-14.406, -1.492, 12.063], [-7.622, -0.808, 13.065], [-16.366, -0.86, 13.049], [-1.1, 0.838, 13.093], [-9.849, 0.828, 13.136], [-2.353, 2.751, 13.181], [-9.991, -1.498, 13.115], [-7.496, 1.519, 13.157], [-15.154, -2.811, 13.156], [-7.858, 2.311, 15.27], [-12.402, 1.118, 14.212], [-15.785, 0.435, 15.245], [-20.163, -0.664, 14.834], [-10.444, 3.216, 15.153], [-14.886, 3.007, 14.166], [-18.718, 2.55, 15.224], [-22.719, 0.263, 14.622], [-7.05, 0.333, 16.683], [-11.316, -0.881, 16.723], [-14.333, -1.715, 16.728], [-19.495, -2.933, 16.598], [-9.743, 1.253, 16.78], [-13.272, 0.79, 16.577], [-18.003, 0.446, 16.662], [-21.83, -1.743, 16.602], [-9.615, 2.18, 19.123], [-13.712, 1.116, 19.123], [-17.809, 0.051, 19.123], [-21.905, -1.014, 19.123], [-7.932, 4.118, 19.123], [-12.029, 3.053, 19.123], [-16.125, 1.988, 19.123], [-20.222, 0.924, 19.123], [-9.062, 0.051, 20.548], [-13.158, -1.014, 20.548], [-17.255, -2.078, 20.548], [-21.352, -3.143, 20.548], [-7.379, 1.988, 20.548], [-11.475, 0.924, 20.548], [-15.572, -0.141, 20.548], [-19.669, -1.206, 20.548], [-7.567, 2.713, 22.905], [-11.664, 1.648, 22.905], [-15.76, 0.583, 22.905], [-19.857, -0.481, 22.905], [-9.98, 3.586, 22.905], [-14.077, 2.521, 22.905], [-18.174, 1.456, 22.905], [-22.27, 0.392, 22.905], [-7.014, 0.583, 24.329], [-11.11, -0.481, 24.329], [-15.207, -1.546, 24.329], [-19.304, -2.611, 24.329], [-9.427, 1.456, 24.329], [-13.524, 0.392, 24.329], [-17.62, -0.673, 24.329], [-21.717, -1.738, 24.329]]}, "notes_on_the_results": {"warnings": ["The first layer's atoms have moved sideways against one another by 0.6 Å in rms, so that layer has turned or rearranged under the rest of the film, and the results are for that structure. In PET-MAD this placing takes 2.16 J/m² to part, against a median of 2.15 for all 16.", "Ga(010) is a costly face of α-Ga (1.32 J/m², against 0.75 for (100) by the same method), so it overstates how strongly gallium can hold."]}, "run_times": ["search of a film's placings with PET-MAD (112 atoms): 178 s on 16 vCPUs (AMD EPYC).", "r²SCAN+rVV10 relaxation of a slab, 5 runs (48 to 112 atoms): 46 to 454 s each on 16 vCPUs (AMD EPYC, Intel Xeon)."]}